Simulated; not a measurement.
{"formula": "NH4AgMoS4", "space_group": "I-4", "property": "Seebeck coefficient against doping and temperature", "of": {"carriers": "electrons"}, "method": {"name": "Boltzmann equation at a constant relaxation time, on r²SCAN's bands with spin–orbit coupling and without rVV10", "program": "The DFT code and BoltzTraP2 26.3.1", "known_error": "In our only tests with gaps over 1 eV in r²SCAN, on three oxides and TiCoSb, whose gaps reach 2.2 eV, it fell short of all 14 measured coefficients, typically by a third."}, "notes": ["BoltzTraP2 interpolated the bands from 174 k-points that symmetry leaves distinct, and misses further points near the edges by about 1 meV.", "Each mass is that of one parabolic band with as many electrons and the same conductivity or Seebeck coefficient. Those are of the electrons alone, and count the undoped crystal's own among them.", "The values without an axis are for grains of all orientations side by side.", "While one sign of carrier conducts, the coefficient depends on how the relaxation time changes with energy, and not on its length. The second set of values has scattering in proportion to the density of states, which in doped crystals missed measurements by more, nearly always falling short, and sometimes had the wrong sign.", "Doping only moves the Fermi level in the static crystal's bands, which is crude at 10²¹ per cm³. Phonon drag and polarons are left out, and whether the crystal can be so doped or so heated isn't calculated.", "The remaining notes are on the crystal's structure and ground state.", "r²SCAN+rVV10 puts Cu's and Ag's filled d levels too high, so such a compound's gap is typically 0.6 to 1.1 eV too narrow, and can close."], "caution": "Some of these results are doubtful; see the notes after them.", "structure": {"cell": {"a": 7.889, "c": 5.778}, "sites": [["Ag", "2a", 0, 0, 0], ["Mo", "2b", 0, 0, 0.5], ["N", "2c", 0, 0.5, 0.25], ["H", "8g", 0.0444, 0.4022, 0.3506], ["S", "8g", 0.121, 0.7976, 0.7069]], "relaxed_in": "r²SCAN+rVV10", "starting_structure": "a calculated one from the Materials Project"}, "values": {"net_doping_per_cm3": [1e+18, 1e+19, 1e+20, 1e+21], "seebeck_coefficient_microvolt_per_K": {"300 K": [-603, -405, -216, -88], "600 K": [-716, -518, -323, -154], "900 K": [-745, -576, -380, -193]}, "seebeck_coefficient_with_scattering_by_density_of_states_microvolt_per_K": {"300 K": [-545, -347, -158, -24], "600 K": [-632, -434, -238, -70], "900 K": [-674, -493, -297, -114]}, "seebeck_coefficient_by_axis_microvolt_per_K": {"a": {"300 K": [-599, -402, -214, -89], "600 K": [-715, -517, -323, -154], "900 K": [-767, -577, -380, -193]}, "c": {"300 K": [-613, -415, -222, -83], "600 K": [-716, -518, -323, -154], "900 K": [-684, -576, -380, -193]}}, "conductivity_over_relaxation_time_1e18_per_ohm_m_s": {"300 K": [0.013, 0.13, 1.3, 12], "600 K": [0.011, 0.11, 1.1, 10], "900 K": [0.0096, 0.093, 0.92, 8.4]}, "conductivity_over_relaxation_time_by_axis_1e18_per_ohm_m_s": {"a": {"300 K": [0.015, 0.15, 1.5, 13], "600 K": [0.013, 0.13, 1.3, 11], "900 K": [0.011, 0.1, 1.0, 9.3]}, "c": {"300 K": [0.0097, 0.097, 1.0, 8.8], "600 K": [0.0088, 0.088, 0.87, 7.7], "900 K": [0.0076, 0.072, 0.71, 6.4]}}, "undoped_seebeck_coefficient_microvolt_per_K": {"900 K": 144}, "undoped_seebeck_coefficient_with_scattering_by_density_of_states_microvolt_per_K": {"900 K": -84}, "undoped_seebeck_coefficient_by_axis_microvolt_per_K": {"a": {"900 K": -480}, "c": {"900 K": 610}}, "undoped_conductivity_over_relaxation_time_1e18_per_ohm_m_s": {"900 K": 0.0024}, "undoped_conductivity_over_relaxation_time_by_axis_1e18_per_ohm_m_s": {"a": {"900 K": 0.0015}, "c": {"900 K": 0.0041}}, "undoped_carriers_of_each_sign_per_cm3": {"900 K": 1.1e+17}, "fermi_level_above_the_conduction_band_bottom_eV": {"300 K": [-0.12, -0.06, 0.01, 0.13], "600 K": [-0.3, -0.18, -0.05, 0.1], "900 K": [-0.51, -0.33, -0.15, 0.05]}, "conductivity_mass_in_electron_masses": {"300 K": [2.2, 2.2, 2.2, 2.4], "600 K": [2.5, 2.5, 2.5, 2.8], "900 K": [3.0, 3.0, 3.0, 3.4]}, "seebeck_mass_in_electron_masses": {"300 K": [2.3, 2.3, 2.4, 3.1], "600 K": [2.8, 2.8, 2.8, 3.2], "900 K": [3.0, 3.0, 3.0, 3.0]}, "highest_power_factor_over_relaxation_time_1e10_W_per_m_K2_s": {"300 K": 8.9, "600 K": 24, "900 K": 31}, "doping_at_that_power_factor_per_cm3": {"300 K": 1e+21, "600 K": 1e+21, "900 K": 1e+21}, "seebeck_coefficient_at_that_power_factor_microvolt_per_K": {"300 K": -88, "600 K": -154, "900 K": -193}, "with_a_coefficient_of_at_least_100_microvolt_per_K": {"highest_power_factor_over_relaxation_time_1e10_W_per_m_K2_s": {"300 K": 8.7}, "doping_at_that_power_factor_per_cm3": {"300 K": 7e+20}, "seebeck_coefficient_at_that_power_factor_microvolt_per_K": {"300 K": -101}}, "gap_of_these_bands_eV": 1.43}, "ground_state": {"method": "r²SCAN+rVV10", "program": "dft", "energy_above_hull_meV_per_atom": 56, "magnetic_order": "none"}, "notes_on_the_results": {"notes": ["The undoped crystal's own electrons and holes change the coefficient by 10 μV/K or more up to 10¹⁸ per cm³ at 900 K, and the second set's often at heavier doping and lower temperature too. Those values hang on the gap, and on giving electrons and holes the same relaxation time. r²SCAN usually makes a gap too narrow. HSE06 gives these bands a gap of 2.02 eV.", "The bands have a gap of 1.43 eV, against a gap of 1.44 eV without spin–orbit coupling.", "Within 0.3 eV of their bottom, the conduction bands have minima at the zone-boundary point k = (1, 0, 0) (one valley) and at the zone-boundary point k = (1, 0, 0) (one valley, 0.10 eV higher). Here k is in the reciprocal axes of the conventional cell. Valleys with a barrier of under 15 meV between them count as one.", "The undoped values hang on the gap, and the coefficient above all on the assumption that electrons and holes have the same relaxation time. At 900 K the two sets disagree even in its sign, so the bands alone don't settle it. At 300 and 600 K the gap is too wide for the sums to give them.", "The highest power factor is sought among the dopings of 10¹⁷ to 10²¹ per cm³ that give the coefficient the carriers' own sign, and leave the Fermi level within 0.5 eV of the gap. At 300, 600 and 900 K it is still rising at one of those limits. At 300 K its coefficient is under 100 μV/K in size, so the carriers' own conduction of heat would leave a poor thermoelectric."]}, "run_times": {"this_property": ["r²SCAN single point, 2 runs (11 atoms): 7 s (45 k-points) and 13 s (256 k-points) on 4 vCPUs (AMD EPYC).", "r²SCAN single point with band energies, 4 runs (11 atoms, 45 k-points): from 7 s (bands at 17 k-points) to 16 s (bands at 77 k-points) on 4 vCPUs (AMD EPYC), summing to 43 s.", "r²SCAN+SOC single point with band energies, 2 runs (11 atoms, 45 k-points): 8 s (bands at 42 k-points) and 26 s (bands at 165 k-points) on 16 vCPUs (AMD EPYC).", "r²SCAN+SOC single point with band energies (11 atoms, 45 k-points, bands at 7 k-points): 12 s on 4 vCPUs (AMD EPYC).", "BoltzTraP2, band interpolation and Boltzmann transport (11 atoms, 14 bands, 174 irreducible k-points): 6 s on 4 vCPUs (Intel Xeon).", "BoltzTraP2, band interpolation and search for valleys (11 atoms, 14 bands, 174 irreducible k-points): 3 s on 4 vCPUs (Intel Xeon).", "Together these used 15 vCPU-minutes."]}}